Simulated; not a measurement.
{"formula": "RbS3", "space_group": "P-1", "property": "effective masses", "method": {"name": "r²SCAN+rVV10 without spin–orbit coupling or phonons, as the bare bands' conductivity masses, averaged over each edge's carriers at 300 K", "program": "The DFT code and BoltzTraP2 26.3.1", "known_error": "In our tests against HSE06 with spin–orbit coupling, r²SCAN's mean masses were 8% off for the electrons of 12 semiconductors and 13% off for the holes of nine, which were mostly too light."}, "notes": ["A carrier's mass is the harmonic mean over directions.", "The distance to the next band is the least at one k-point, among the states within 0.1 eV of the edge.", "Coordinates of k are in the reciprocal axes of the conventional cell."], "caution": "The crystal's structure or ground state is in some doubt; see the notes after the results.", "structure": {"cell": {"a": 6.251, "b": 6.739, "c": 6.774, "alpha": 89.16, "beta": 117.64, "gamma": 106.23}, "sites": [["Rb", "2i", -0.0545, 0.2902, 0.23], ["S", "2i", -0.0597, 0.1826, 0.7296], ["S", "2i", 0.318, 0.2409, 0.8621], ["S", "2i", 0.4737, 0.4691, 0.7387]], "relaxed_in": "r²SCAN+rVV10", "starting_structure": "a calculated one from the Alexandria database"}, "values": {"electron_mass_mₑ": 1.2, "electron_masses_by_direction_mₑ": {"at 14° from the normal to the ab plane": 0.61, "at 6° from [110]": 1.4, "at 13° from [1−10]": 5.3}, "electron_density_of_states_mass_mₑ": 1.4, "effective_density_of_conduction_states_at_300_K_per_cm3": 4.3e+19, "conduction_bottom_at": "zone-boundary point k = (0.5, 0, 0)", "distance_to_the_next_conduction_band_eV": 1.56, "hole_mass_mₑ": 2.7, "hole_masses_by_direction_mₑ": {"at 13° from [111]": 1.2, "at 24° from [11−1]": 6.1, "at 5° from [1−11]": 9.7}, "hole_density_of_states_mass_mₑ": 6.7, "effective_density_of_valence_states_at_300_K_per_cm3": 4.4e+20, "valence_top_at": "near k = (0.2, 0.24, 0.05)", "distance_to_the_next_valence_band_eV": 0.67}, "ground_state": {"method": "r²SCAN+rVV10", "program": "dft", "energy_above_hull_meV_per_atom": 38, "magnetic_order": "none"}, "notes_on_the_results": {"notes": ["The remaining notes are on the crystal's structure and ground state.", "The crystal's relaxation moved far from the starting structure.", "Another structure of this formula, one built by analogy with a form of CsS₃, in space group P-1 too but with its atoms arranged differently, lies 35 meV per atom below the crystal.", "At its size, the gap in r²SCAN+rVV10 is typically 20 to 40% too narrow, by our tests, and can be under half the real one."]}, "run_times": {"this_property": ["r²SCAN+rVV10 single point with band energies, 5 runs (8 atoms, 48 k-points): from 3 s (bands at 277 k-points) to 8 s (bands at 320 k-points) on 16 vCPUs, summing to 30 s.", "r²SCAN+rVV10 single point with band energies (8 atoms, 48 k-points, bands at 1 k-point): 10 s on 4 vCPUs (Intel Xeon).", "BoltzTraP2, band interpolation and Boltzmann transport (8 atoms, 2 bands, 628 irreducible k-points): 8 s on 4 vCPUs (Intel Xeon).", "Together these used 9.2 vCPU-minutes."]}}